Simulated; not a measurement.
{"formula": "Mg2CdZnO4", "space_group": "I-42m", "property": "point defect", "of": {"defect": "Mg vacancy"}, "method": {"name": "r²SCAN supercell at one k-point, searched from several starting structures in PBEsol, corrected for its size, and set against HSE06's band edges", "program": "VASP 6.6.1, with our DFT code for the band edges and the permittivity, and pydefect 0.10.1 for the correction", "known_error": "This sort of defect wasn't checked systematically, but donors' levels deeper than 0.1 eV were 0.4 eV from measured ones on average, and anion vacancies' 0.6 eV, and localised holes were up to 0.8 eV too deep; formation energies were 0.5 eV off for Schottky and Frenkel pairs, nearly all in halides, and a like calculation of neutral oxygen vacancies was 0.8 eV off."}, "notes": ["Charges from +4 to −2 were calculated, in a supercell of 80 atoms whose images lie 10.4 Å apart. There, at one mean-value k-point, away from Γ, VASP relaxed 44 defect structures with PBEsol, and then, with r²SCAN, the best at each charge that the defect held. A relaxation stops, often at its first step in the second functional, once it is predicted to gain under 4 meV more in the first or 8 meV in the second, and that gain is counted. One that runs out of steps may have up to 50 meV left. The size correction (after Kumagai and Oba) uses a static permittivity of 7.2 to 7.5 by axis.", "At a charge of 0 or above, the vacancy's holes can bond the anions around it in many ways. So further starting structures brought those anions together, or moved one towards the empty site. The most promising new structures, if any, were also relaxed in r²SCAN, and count where it finds them clearly lower. A still lower one isn't ruled out.", "The remaining notes are on the crystal's structure and ground state.", "The gap of an oxide of Zn, Cd, In or tetravalent Sn in r²SCAN is often half the real one."], "caution": "Some of these results are doubtful; see the notes after them.", "structure": {"cell": {"a": 4.707, "c": 9.241}, "sites": [["Mg", "4d", 0, 0.5, 0.25], ["Cd", "2a", 0, 0, 0], ["Zn", "2b", 0, 0, 0.5], ["O", "8i", 0.2304, 0.2304, 0.3649]], "relaxed_in": "r²SCAN", "starting_structure": "a calculated one from the Alexandria database"}, "values": {"host_band_gap_eV": 2.99, "stable_charges": null, "transition_levels": [{"charges": "+2/+1", "above_valence_band_eV": null, "below_conduction_band_eV": null}, {"charges": "+1/-1", "above_valence_band_eV": null, "below_conduction_band_eV": null}, {"charges": "-1/-2", "above_valence_band_eV": 2.05, "below_conduction_band_eV": 0.94, "kind": "hole localised at the defect"}], "formation_energy_with_fermi_level_at_valence_band_top_eV": {"+4": 4.15, "+2": 3.47, "+1": null, "0": 5.0, "-1": 5.39, "-2": 7.43}, "formation_energy_with_fermi_level_in_mid_gap_eV": null, "growth_for_these_energies": {"favours_the_defect": "most", "chemical_potentials_from_elements_at_0_K_eV": {"Mg": -4.85}, "in_equilibrium_with": ["the phases into which the crystal would decompose, in its place", "O₂ gas at 1000 K and 1 bar", "solid MgO from the Materials Project"]}, "opposite_growth": {"chemical_potentials_from_elements_at_0_K_eV": {"Mg": -3.43}, "in_equilibrium_with": ["the phases into which the crystal would decompose, in its place", "elemental Cd", "solid CdO from the Materials Project", "solid MgO from the Materials Project"], "adds_to_formation_energy_eV": 1.41}, "unpaired_electrons": {"+2": 2, "-1": 1, "-2": 0}, "capture_of_a_carrier": {"charge_before": -1, "captures": "electron", "zero_phonon_line_eV": 0.94, "relaxation_energy_eV": 0.75, "mean_phonon_energy_meV": 52, "huang_rhys_factor": 14.3, "classical_barrier_to_nonradiative_capture_eV": 0.01, "emission_peak_if_radiative_eV": null, "emission_width_at_300_K_eV": null}}, "ground_state": {"method": "r²SCAN", "program": "our DFT code", "energy_above_hull_meV_per_atom": 99, "magnetic_order": "none"}, "notes_on_the_results": {"notes": ["Aligned by the mean electrostatic potential, HSE06's valence-band top lies 0.83 eV below r²SCAN's, and its conduction-band bottom 0.26 eV above r²SCAN's, whose gap is 1.90 eV with the supercell's settings. Unless it is said below, a deep level stays put while those edges move, so its depth changes by that edge's shift.", "The level (+1/−1) isn't given: a further electron may well be held like the one before it, but this method can't show how deeply. Whatever that state's energy, the charges +2 and 0 cross 0.76 eV above the valence-band top and 2.22 eV below the conduction-band bottom. At the level (−1/−2) the hole is localised on a single O (one with 1 Cd, 1 Mg and 1 Zn neighbours). Its energy is taken from the orbital that it empties, in the distorted cell with that orbital filled, since r²SCAN would spread it out, and moves with the valence-band top from r²SCAN to HSE06.", "At a charge of −2, its 4 nearest O (at first 1.98 Å away) move about 0.35 Å outwards. At a charge of +2, with two unpaired electrons and 80% of the atoms' spin on three O, one O atom nearby moves 2.1 Å, into the empty site, and then has 1 O at 1.39 Å. At a charge of −1 the defect has the localised hole. 78% of its orbital is on one O. The O's bond to Mg, of 1.89 Å, lengthens by 0.09 Å, its bond to Zn, of 1.89 Å, lengthens by 0.07 Å, and its bond to Cd, of 2.10 Å, lengthens by 0.10 Å.", "At a charge of 0 it or the atoms near it can rearrange, but the best such structure that was found misses being stable by 0.25 eV where it comes nearest: one O atom nearby moves 1.3 Å, and then has 1 O at 1.51 Å.", "These energies put the crystal 99 meV per atom above its competing phases of other formulas, so it is taken as level with them, which narrows the chemical potentials' range or fixes them.", "At a charge of −1 the defect can capture an electron from the conduction-band bottom, which frees 0.94 eV. The atoms then move, by 2.6 amu^½ Å in mass-weighted distance, and give 0.75 eV to phonons, so the emission peaks at 0.20 eV. Of that relaxation, 0.28 eV is the correction for the cell's size, mostly for the ions' polarisation beyond it. The motion and its forces are only those within the cell. By the forces that set off that motion, the phonons' mean energy is 52 meV, and so the Huang–Rhys factor is 14. That makes the band 0.46 eV wide at half its height in the cold, and 0.53 eV at 300 K. The two states' parabolas cross 0.01 eV up, which is the classical barrier to capture without light. Any error in HSE06's gap passes into these energies. Stiff modes rule the phonons' mean energy, so the Huang–Rhys factor is a lower bound. By these energies so much of what the capture frees goes to phonons that it would hardly give light, so its peak and width are only for information. In our tests in GaN, this method's emission peaks were 0.15 to 0.9 eV too low.", "These further numbers aren't settled. States at a charge of +3 and +1 aren't counted, since this method can't put a further, loosely held hole on the same footing as the trapped first one. If they are counted, then by r²SCAN's own states, at +4, +3, +2, +1, 0, −1 and −2, without the trapped one, (+3/+2) lies 0.02 eV above the valence-band top, (+2/+1) lies 0.51 eV above the valence-band top and (+1/−1) lies 0.78 eV above the valence-band top.", "There is only a bound on the energy at a charge of +1, so the levels on either side aren't settled, and nor is the energy in mid-gap. Whether the perfect crystal traps a hole as deeply isn't known.", "These numbers aren't settled, and are only for information. The charges that came out stable are +2, −1 and −2. With the Fermi level at the valence-band top, the formation energy came out at 6.21 eV or less at a charge of +1. A bound isn't a run's energy, but that of the next charge with a weakly bound carrier added. Counted from the valence-band top, the runs put the level (+2/−1) at 0.64 eV. In mid-gap the formation energy came out at 3.89 eV.", "O₂ is taken as no richer than at 1000 K and 1 bar, and all else is at 0 K. No growth is in equilibrium with so unstable a crystal. Its own atoms' chemical potentials are on average 0.10 eV higher than those that are used, and one element's may be many times that, which would shift the formation energies, but not the levels.", "The size correction reaches 3.5 eV, so the energy at a charge of +4 is less sure. Each charge's spin was chosen at a k-point that splits degenerate levels, and in PBEsol unless another came close there, so a higher one may be the true one. Only the nearest neighbours are listed, so longer bonds may be left out. HSE06 often makes so wide a gap too narrow, by a few tenths of an eV or, in the widest, by over 2 eV, so levels may lie further from one edge or both than is given, and one just inside the true gap may be missed. The edges' error also passes into the formation energies of charged states, and of those with a shallow or localised carrier."]}, "run_times": {"this_property": ["Our DFT code, r²SCAN single point (8 atoms, 5×5×5 k-mesh): 4 s on 4 vCPUs (AMD EPYC 9R45).", "Our DFT code, HSE06 single point with band energies (8 atoms, 5×5×5 k-mesh, bands at 1 k-point): 26 s on 16 vCPUs (Intel Xeon).", "Our DFT code, r²SCAN single point with band energies (8 atoms, 6×6×6 k-mesh, bands at 4 k-points): 7 s on 4 vCPUs (Intel Xeon).", "Our DFT code, r²SCAN DFPT Γ-point phonons, permittivity and Born charges with their ground state (8 atoms, 128 k-points, further k-points of its own for the field's response): 39 s on 4 vCPUs (AMD EPYC).", "pydefect, finite-size charge corrections, 52 runs: 1 to 3 s each on 4 vCPUs, summing to 1.9 min.", "Its runs, timed or not, include those on the perfect crystal, and any on an element, but not those behind its hull of competing phases."]}}